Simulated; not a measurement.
{"formula": "SeS", "space_group": "P1", "property": "surface energy and band edges", "of": {"face": "(0 0 1)", "terminations": ["half a plane of Se, with S at 1.59 Å, S at 3.02 Å, Se at 4.61 Å and Se at 6.30 Å beneath it as cut", "half a plane of Se, with S at 1.58 Å, Se at 3.14 Å and Se at 4.82 Å beneath it as cut"]}, "method": {"name": "r²SCAN+rVV10 on a slab, with HSE06 for the band edges that are marked so", "program": "dft", "known_error": "In our tests on ten faces, ionisation energies were on average 0.4 eV off in HSE06 and 0.8 in r²SCAN, and up to 1.1 and 1.7 too low (MgO), and seven faces' affinities 0.3 and 0.4 eV off on average, and up to 0.9 and 1.2; the surface energy is untested."}, "notes": ["The band edges are the crystal's own, and leave out the face's states in the gap, which either side may hold.", "Layers, chains or molecules can stay where the learned potential left them, with forces under the limit, so the outer atoms' moves are unsure.", "The cut leaves half of one plane on each side, and a face that ends in a whole plane can have very different values.", "The cut breaks 6.1 Se–S (2.23 to 2.24 Å) bonds per nm², for the two new faces together.", "The slab's two sides differ, so its energy and stress are their means, and any pair of numbers is in the order of the terminations.", "The slab is bare and stoichiometric. A learned potential (PET-OMat) chose its cut and starting positions, from which r²SCAN+rVV10 relaxed it, with its middle held. A reconstruction may have been missed.", "The remaining notes are on the crystal's structure and ground state.", "The gap in r²SCAN+rVV10 is typically 20 to 30% too narrow, by our tests."], "caution": "Some of these results are doubtful; see the notes after them.", "structure": {"cell": {"a": 4.273, "b": 4.34, "c": 9.434, "alpha": 89.98, "beta": 90.27, "gamma": 118.15}, "sites": [["Se", "1a", 0, 0, 0], ["Se", "1a", 0.0042, 0.0058, 0.5108], ["Se", "1a", 0.7728, 0.2282, 0.1783], ["S", "1a", 0.5772, 0.8123, 0.8314], ["S", "1a", 0.5829, 0.811, 0.3437], ["S", "1a", 0.7697, 0.1977, 0.6795]], "relaxed_in": "r²SCAN+rVV10", "starting_structure": "a guess, made by putting other elements into another crystal's structure, and relaxing or resizing it with learned potentials", "slab": {"atoms": 36, "thickness_A": 28.3, "surface_cell": {"a": 4.43, "b": 7.39, "gamma": 89.0}}}, "values": {"mean_surface_energy_J_per_m2": 0.28, "ionisation_energy_eV": [5.33, 5.3], "electron_affinity_eV": [3.73, 3.71], "ionisation_energy_hse06_eV": [5.61, 5.58], "electron_affinity_hse06_eV": [3.38, 3.36], "filled_surface_states_above_valence_top_eV": 0.15, "mean_tensile_surface_stress_averaged_over_directions_N_per_m": 0.0, "outer_atoms_move_out_from_slab_middle_A": [{"Se": -0.46}, {"Se": -0.4}]}, "ground_state": {"method": "r²SCAN+rVV10", "program": "dft", "energy_above_hull_meV_per_atom": 42, "magnetic_order": "none"}, "notes_on_the_results": {"notes": ["Relaxing forms new Se–S bonds of 2.18 Å in place of severed ones.", "It moves Se atoms by up to 1.1 Å, so the values are of a face that has rearranged, and may no longer end as it was cut.", "Another cut of this face gives 0.3 J/m², as the mean of its two sides."]}, "run_times": {"this_property": ["The learned potential PET-OMat, first guess at the structure, which DFT may not use (6 atoms): 17 s on 4 vCPUs (AMD EPYC).", "The learned potential PET-OMat, screening and relaxations of candidate slabs, 6 runs (at most 128 atoms): from 52 s (1 face) to 5.9 min (14 faces) on 16 vCPUs, summing to 13 min.", "r²SCAN+rVV10 single point, 22 runs: from 7 s (12 atoms, 120 k-points) to 3.8 min (84 atoms, 42 k-points, cell with vacuum) on 16 vCPUs (AMD EPYC), summing to 18 min.", "r²SCAN+rVV10 single point, 8 runs: from 8 s (6 atoms, 105 k-points) to 20 s (24 atoms, 6 k-points, cell with vacuum) on 4 vCPUs (AMD EPYC), summing to 1.9 min.", "r²SCAN+rVV10 relaxation in a fixed cell, 8 runs (cell with vacuum): from 25 s (24 atoms, 12 k-points, 8 steps) to 3.8 min (84 atoms, 9 k-points, 8 steps) on 16 vCPUs (AMD EPYC), summing to 11 min.", "r²SCAN+rVV10 single point with band energies, 4 runs (cell with vacuum): from 49 s (36 atoms, 15 k-points, bands at 35 k-points) to 6.0 min (84 atoms, 12 k-points, bands at 17 k-points) on 16 vCPUs (AMD EPYC), summing to 10 min.", "r²SCAN+rVV10 single point with band energies, 2 runs (6 atoms, bands at 1 k-point): 6 s (50 k-points) and 7 s (72 k-points) on 4 vCPUs (AMD EPYC).", "HSE06 single point with band energies (6 atoms, 72 k-points, bands at 5 k-points): 27 s on 16 vCPUs (AMD EPYC).", "HSE06 single point, 4 runs (cell with vacuum): from 33 s (24 atoms, 6 k-points) to 2.3 min (60 atoms, 4 k-points) on 16 vCPUs (AMD EPYC), summing to 5.3 min.", "Together these used 16 vCPU-hours.", "These runs were for 7 cuts of its faces together."]}}